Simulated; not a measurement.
{"formula": "Ag2HfF6", "space_group": "C2/c", "property": "band gap", "method": {"name": "HSE06, without phonons or spin–orbit coupling, but for the values that name the coupling", "program": "dft"}, "notes": ["The change that spin–orbit coupling makes to the gap is from HSE06 made self-consistent with it.", "Coordinates of k are in the reciprocal axes of the conventional cell."], "caution": "The crystal's structure or ground state is in some doubt; see the notes after the results.", "structure": {"cell": {"a": 6.391, "b": 10.984, "c": 6.691, "beta": 94.26}, "sites": [["Ag", "8f", 0.0076, 0.1602, 0.01], ["Hf", "4e", 0, 0.5505, 0.25], ["F", "8f", 0.0389, 0.3976, 0.0542], ["F", "8f", 0.1942, 0.2981, 0.7278], ["F", "8f", 0.2002, 0.0099, 0.6814]], "relaxed_in": "r²SCAN", "starting_structure": "a guess, made by putting other elements into another crystal's structure, and relaxing or resizing it with learned potentials"}, "values": {"band_gap_eV": 4.16, "gap_type": "indirect", "valence_top_at": "zone-boundary point k = (0, 1, 0)", "conduction_bottom_at": "Γ", "least_direct_gap_eV": 4.21, "least_direct_gap_at": "Γ", "band_gap_with_spin_orbit_eV": 4.08, "least_direct_gap_with_spin_orbit_eV": 4.12}, "ground_state": {"method": "r²SCAN", "program": "dft", "energy_above_hull_meV_per_atom": 0, "band_gap_eV": 2.63, "band_gap_with_spin_orbit_eV": 2.55, "magnetic_order": "none"}, "notes_on_the_results": {"notes": ["The remaining notes are on the crystal's structure and ground state.", "Learned potentials relaxed some other structures of this formula and put them higher, and DFT didn't calculate them, so one may still be lower."], "on_the_method": {"known_error": "In our tests on ten ionic halides to which it gave 4 to 6 eV, HSE06 was 1.1 to 2.6 eV narrower than the measured band gap."}}, "run_times": {"this_property": ["HSE06 single point with band energies, 2 runs (18 atoms): 14 s (3×3×3 k-mesh, bands at 1 k-point) and 31 s (45 k-points, bands at 8 k-points) on 16 vCPUs (AMD EPYC).", "HSE06+SOC single point with band energies (18 atoms, 3×3×3 k-mesh, bands at 1 k-point): 64 s on 32 vCPUs (AMD EPYC).", "Together these used 46 vCPU-minutes."]}}